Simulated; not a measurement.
{"formula": "Ba3Zn3(TeO6)(PO4)2", "space_group": "P321", "property": "Raman spectrum", "method": {"name": "harmonic modes at Γ, from force constants, Born charges and Raman tensors by perturbation theory in r²SCAN, with Placzek's formula for a powder's areas at 532 nm and 300 K, off resonance", "program": "The DFT code, with our own scripts for the modes, their symmetries and their areas", "known_error": "In our tests on 40 insulators, half of 110 measured Raman lines were met within 1.4%, and nine in ten within 7%; the line of largest area was the one that is measured strongest in 8 of 10 crystals (whose spectra we took from memory), and no efficiency was set against a measured one."}, "notes": ["Strongest means of largest area. Widths aren't calculated, and a narrow line may stand taller.", "Only a few kinds of bond are examined in naming a mode's motion, so it may also stretch others.", "Stability away from Γ wasn't calculated.", "The values leave out spin–orbit coupling.", "The remaining notes are on the crystal's structure and ground state.", "The gap in r²SCAN is typically 20 to 30% too narrow, by our tests."], "caution": "Some of these results are doubtful; see the notes after them.", "structure": {"cell": {"a": 8.486, "c": 5.294}, "sites": [["Ba", "3e", 0.438, 0, 0], ["Zn", "3f", 0.7657, 0, 0.5], ["P", "2d", "1/3", "2/3", 0.535], ["Te", "1a", 0, 0, 0], ["O", "2d", "1/3", "2/3", 0.2463], ["O", "6g", 0.0982, 0.2164, 0.207], ["O", "6g", 0.1879, 0.7069, 0.645]], "relaxed_in": "r²SCAN", "starting_structure": "a measured one from the Crystallography Open Database"}, "values": {"lines_allowed_by_symmetry": 32, "strongest_line_cm-1": 717, "strongest_line_percent_of_area": 20, "strongest_line_efficiency_1e-9_per_cm_per_sr": 44, "total_efficiency_1e-9_per_cm_per_sr": 220, "lines": [{"frequency_cm-1": 81, "symmetry": "E", "area_percent_of_strongest": 2, "kinetic_energy_and_motion": "Ba 65%, O 19%"}, {"frequency_cm-1": 88, "symmetry": "E", "area_percent_of_strongest": 13, "kinetic_energy_and_motion": "Ba 75%, Zn 17%"}, {"frequency_cm-1": 92, "symmetry": "A1", "area_percent_of_strongest": 32, "kinetic_energy_and_motion": "Ba 89%"}, {"frequency_cm-1": 98, "symmetry": "E", "area_percent_of_strongest": 8, "kinetic_energy_and_motion": "Zn 38%, Ba 33%, O 22%"}, {"frequency_cm-1": 114, "symmetry": "E", "area_percent_of_strongest": 1, "kinetic_energy_and_motion": "Zn 47%, Ba 24%, O 18%"}, {"frequency_cm-1": 127, "symmetry": "E", "area_percent_of_strongest": 1, "kinetic_energy_and_motion": "Ba 38%, O 30%, Te 21%"}, {"frequency_cm-1": 152, "symmetry": "A1", "area_percent_of_strongest": 6, "kinetic_energy_and_motion": "O 87%; turns PO₄ groups"}, {"frequency_cm-1": 166, "symmetry": "E", "area_percent_of_strongest": 7, "kinetic_energy_and_motion": "O 47%, Zn 39%"}, {"frequency_cm-1": 169, "symmetry": "A1", "area_percent_of_strongest": 17, "kinetic_energy_and_motion": "Zn 49%, O 31%"}, {"frequency_cm-1": 171, "symmetry": "E", "area_percent_of_strongest": 5, "kinetic_energy_and_motion": "O 60%, P 15%"}, {"frequency_cm-1": 186, "symmetry": "E", "area_percent_of_strongest": 8, "kinetic_energy_and_motion": "O 69%"}, {"frequency_cm-1": 195, "symmetry": "A1", "area_percent_of_strongest": 9, "kinetic_energy_and_motion": "O 53%, Zn 34%"}, {"frequency_cm-1": 238, "symmetry": "E", "area_percent_of_strongest": 1, "kinetic_energy_and_motion": "O 48%, Zn 43%"}, {"frequency_cm-1": 243, "symmetry": "E", "area_percent_of_strongest": "<1", "kinetic_energy_and_motion": "O 69%, Zn 25%"}, {"frequency_cm-1": 262, "symmetry": "E", "area_percent_of_strongest": 13, "kinetic_energy_and_motion": "O 87%; turns PO₄ groups"}, {"frequency_cm-1": 277, "symmetry": "A1", "area_percent_of_strongest": 4, "kinetic_energy_and_motion": "O 94%"}, {"frequency_cm-1": 342, "symmetry": "E", "area_percent_of_strongest": 6, "kinetic_energy_and_motion": "O 76%, Te 20%"}, {"frequency_cm-1": 424, "symmetry": "E", "area_percent_of_strongest": 18, "kinetic_energy_and_motion": "O 98%; bends PO₄ groups"}, {"frequency_cm-1": 425, "symmetry": "E", "area_percent_of_strongest": 5, "kinetic_energy_and_motion": "O 99%; bends PO₄ groups"}, {"frequency_cm-1": 464, "symmetry": "E", "area_percent_of_strongest": 9, "kinetic_energy_and_motion": "O 97%"}, {"frequency_cm-1": 527, "symmetry": "E", "area_percent_of_strongest": 19, "kinetic_energy_and_motion": "O 78%"}, {"frequency_cm-1": 541, "symmetry": "A1", "area_percent_of_strongest": 77, "kinetic_energy_and_motion": "O 99%"}, {"frequency_cm-1": 549, "symmetry": "E", "area_percent_of_strongest": 3, "kinetic_energy_and_motion": "O 72%, P 27%; bends PO₄ groups"}, {"frequency_cm-1": 577, "symmetry": "E", "area_percent_of_strongest": 2, "kinetic_energy_and_motion": "O 80%; bends PO₄ groups"}, {"frequency_cm-1": 595, "symmetry": "A1", "area_percent_of_strongest": 25, "kinetic_energy_and_motion": "O 77%, P 23%; bends PO₄ groups"}, {"frequency_cm-1": 628, "symmetry": "E", "area_percent_of_strongest": 1, "kinetic_energy_and_motion": "O 94%; stretches Te–O and Zn–O"}, {"frequency_cm-1": 690, "symmetry": "E", "area_percent_of_strongest": 2, "kinetic_energy_and_motion": "O 93%; stretches Zn–O and Te–O"}, {"frequency_cm-1": 717, "symmetry": "A1", "area_percent_of_strongest": 100, "kinetic_energy_and_motion": "O 99%; stretches Te–O and Zn–O"}, {"frequency_cm-1": 950, "symmetry": "A1", "area_percent_of_strongest": 89, "kinetic_energy_and_motion": "O 100%; stretches P–O symmetrically"}, {"frequency_cm-1": 992, "symmetry": "E", "area_percent_of_strongest": 5, "kinetic_energy_and_motion": "O 58%, P 42%; stretches P–O antisymmetrically"}, {"frequency_cm-1": 1029, "symmetry": "E", "area_percent_of_strongest": "<1", "kinetic_energy_and_motion": "O 59%, P 41%; stretches P–O antisymmetrically"}, {"frequency_cm-1": 1064, "symmetry": "A1", "area_percent_of_strongest": 4, "kinetic_energy_and_motion": "O 56%, P 44%; stretches P–O antisymmetrically"}], "optical_modes_by_where_symmetry_allows_them": {"Raman": "10A1", "infrared": "12A2", "Raman and infrared": "22E"}, "mean_electronic_permittivity": 3.14}, "ground_state": {"method": "r²SCAN", "program": "dft", "energy_above_hull_meV_per_atom": 0, "magnetic_order": "none"}, "notes_on_the_results": {"notes": ["The line at 950 cm⁻¹ is 89% as strong as the strongest, so a small error could make them change places.", "In the vibration at 717 cm⁻¹, with the largest move of an atom taken as 0.1 Å, the first-order changes of length include 0.00 to +0.08 Å for Zn–O (1.89 to 2.04 Å long, and changing most at 1.89) and −0.09 Å for Te–O (1.93 Å long).", "Polar modes are given at their transverse frequencies, with only the Raman area that is scattered within about 15 cm⁻¹ of those. Their longitudinal and oblique waves scatter at other frequencies, up to 1099 cm⁻¹, and are left out of the lines, the total and the shares."]}, "run_times": {"this_property": ["r²SCAN DFPT Γ-point phonons, permittivity and Born charges with their ground state (23 atoms, 36 k-points, further k-points of its own for the field's response): 63 s on 16 vCPUs (AMD EPYC).", "r²SCAN DFPT Raman tensors and χ⁽²⁾ with their ground state (23 atoms, 12 k-points, 36-point k-mesh for the density and further k-points of its own for the field's response): 1.7 min on 16 vCPUs (AMD EPYC).", "Together these used 44 vCPU-minutes."]}}